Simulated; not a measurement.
{"formula": "Ra2CeUO6", "space_group": "Fm-3m", "property": "effective masses", "method": {"name": "r²SCAN+U without spin–orbit coupling or phonons, as the bare bands' conductivity masses, averaged over each edge's carriers at 300 K", "program": "The DFT code and BoltzTraP2 26.3.1"}, "notes": ["The distance to the next band is the least at one k-point, among the states within 0.1 eV of the edge.", "A density-of-states mass is that of one band with both spins which would hold as many carriers.", "The moments are held in their order, which a real crystal may have lost at 300 K. Another order, even of nearly the same energy, can halve or double a heavy mass.", "Values are capped at 50 mₑ. A heavier mass is only rough, and the interpolation's noise can make it far too light.", "These masses can depend strongly on the U, and with the same U two codes differed by a quarter in one of our tests. Real carriers in such a crystal may hop as small polarons, which are left out.", "In reality an actinide's 5f bands are much changed by spin–orbit coupling and by correlation, which are left out, so the figures for any edge that is made of them are only a rough guide.", "The remaining notes are on the crystal's structure and ground state.", "Nearly all the compounds of Ra from which the hull is built are copies of like elements' compounds, so a missing competing phase is likelier than usual.", "The ground state's moments on uranium are the spins alone, without the orbital moments that spin–orbit coupling brings. The real moments on uranium, and their order, may be quite different, or they may vanish.", "In our tests on UO₂, CeO₂ and CeF₃, the gap in r²SCAN+U was about 1 to 3 eV too narrow (against the measured gaps in Chen and Kaltsoyannis, J. Phys. Chem. C 126, 11426, 2022; Lukens et al., Chemical Science, 2023; and Itoh et al., Journal of Luminescence, 2009).", "With spin–orbit coupling a gap in r²SCAN+U is usually too narrow, so it needn't be nearer the real one than the gap without.", "r²SCAN+U can choose the wrong magnetic order, or give one to a crystal that really has none."], "caution": "Some of these results are doubtful; see the notes after them.", "structure": {"cell": {"a": 9.004}, "sites": [["Ra", "8c", 0.25, 0.25, 0.25], ["Ce", "4a", 0, 0, 0], ["U", "4b", 0.5, 0.5, 0.5], ["O", "24e", 0.261, 0, 0]], "relaxed_in": "r²SCAN+U (U = 1 eV on Ce and 1 eV on uranium)", "starting_structure": "a guess, made by putting other elements into another crystal's structure, with its cell estimated from like compounds, by learned potentials and a fit to DFT's volumes"}, "values": {"electron_mass_mₑ": 3.4, "electron_density_of_states_mass_mₑ": 7.8, "effective_density_of_conduction_states_at_300_K_per_cm3": 5.5e+20, "conduction_bottom_at": "L", "distance_to_the_next_conduction_band_of_its_spin_eV": 0.0, "distance_to_the_conduction_bottom_of_the_other_spin_eV": 0.07, "hole_mass_mₑ": "over 50", "hole_density_of_states_mass_mₑ": 31, "effective_density_of_valence_states_at_300_K_per_cm3": 4.3e+21, "valence_top_at": "W", "distance_to_the_next_valence_band_of_its_spin_eV": "over 3", "distance_to_the_valence_top_of_the_other_spin_eV": 1.75}, "ground_state": {"method": "r²SCAN+U", "program": "dft", "energy_above_hull_meV_per_atom": 0, "magnetic_order": "ferrimagnetic"}, "notes_on_the_results": {"notes": ["Two bands of one spin meet at the conduction bottom, to within 5 meV.", "Holes, whose edge lies at W: 760 mₑ in all directions. Their density-of-states mass, that of one band with both spins which would hold as many carriers as all their valleys do, is 30.9 mₑ. At the edge's own wavevector, the next band of its spin lies 3.15 eV lower. Among the states within 0.1 eV of the edge, that vertical distance falls to about 3.01 eV. The other spin's edge lies about 1.75 eV lower.", "The gap of these bands, 1.08 eV, is well under HSE06's, 2.67, so their edges may be other states than the real ones, or have other shapes.", "The conduction band may be cerium's 4f, which r²SCAN misplaces."], "on_the_method": {"known_error": "We have no test on magnets or on bands as narrow as its electrons' and holes', whose masses depend strongly on the functional and the U, and whose real carriers often hop as small polarons."}}, "run_times": {"this_property": ["r²SCAN+U single point with band energies, 2 runs (10 atoms, 6×6×6 k-mesh, spin-polarised): 54 s (bands at 20 k-points) and 69 s (bands at 41 k-points) on 4 vCPUs (Intel Xeon).", "r²SCAN+U single point with band energies, 3 runs (10 atoms, 6×6×6 k-mesh, spin-polarised): from 23 s (bands at 117 k-points) to 66 s (bands at 320 k-points) on 16 vCPUs (Intel Xeon), summing to 2.1 min.", "BoltzTraP2, band interpolation and Boltzmann transport (10 atoms, 12 bands, 138 irreducible k-points): 7 s on 4 vCPUs (AMD EPYC).", "Together these used 43 vCPU-minutes."]}}